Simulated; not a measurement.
{"formula": "Pb5ZrTi4O15", "space_group": "Cmm2", "property": "surface energy and band edges", "of": {"face": "(1 3 0)", "terminations": ["O (out of PbO), with TiO (out of TiO2) at 0.43 Å and PbO at 0.95 Å beneath it as cut", "O (out of TiO2), with Pb (out of PbO) at 0.50 Å and ZrO2 at 0.98 Å beneath it as cut"]}, "method": {"name": "r²SCAN on a slab", "program": "dft"}, "notes": ["The cut isn't flat, but goes round some atoms.", "The cut breaks 18.4 Pb–O (2.47 to 2.87 Å), 4.2 Ti–O (1.98 to 1.99 Å) and 2.8 Zr–O (2.09 Å) bonds per nm², for the two new faces together.", "The slab's two sides differ, so its energy and stress are their means, and any pair of numbers is in the order of the terminations.", "The slab is bare and stoichiometric. A learned potential (PET-OMat) chose its cut.", "The values leave out spin–orbit coupling.", "The remaining notes are on the crystal's structure and ground state.", "The gap in r²SCAN is typically 20 to 30% too narrow, by our tests."], "caution": "Some of these results are doubtful; see the notes after them.", "structure": {"cell": {"a": 5.526, "b": 27.645, "c": 4.381}, "sites": [["Pb", "2a", 0, 0, 0], ["Pb", "4e", 0, 0.2004, -0.0056], ["Pb", "4e", 0, 0.3974, 0.9962], ["Zr", "2b", 0, 0.5, 0.4433], ["Ti", "4e", 0, 0.1025, 0.4478], ["Ti", "4e", 0, 0.2991, 0.4461], ["O", "2b", 0, 0.5, 0.8924], ["O", "4c", 0.25, 0.25, 0.3507], ["O", "4e", 0, 0.103, 0.8459], ["O", "4e", 0, 0.2997, 0.8443], ["O", "8f", 0.2403, 0.0529, 0.3517], ["O", "8f", 0.2484, 0.3485, 0.3477]], "relaxed_in": "r²SCAN", "starting_structure": "a calculated one from the Materials Project", "slab": {"atoms": 125, "thickness_A": 23.7, "surface_cell": {"a": 4.38, "b": 16.12, "gamma": 90.0}}}, "values": {"mean_surface_energy_J_per_m2": null, "ionisation_energy_eV": null, "electron_affinity_eV": null}, "ground_state": {"method": "r²SCAN", "program": "dft", "energy_above_hull_meV_per_atom": 10, "magnetic_order": "none"}, "notes_on_the_results": {"notes": ["As cut, the slab has an electric field inside, from a polar cut or from charge that passes between its sides, and it wasn't relaxed. Another termination of this face needn't have one. Such a field tilts a slab's levels, and makes its energy depend on its thickness. So its figures are unreliable, and none is given as a value."], "on_the_method": {"known_error": "None applies, since it gives no value."}}, "run_times": {"this_property": ["The learned potential PET-OMat, first guess at the structure, which DFT may not use (25 atoms): 8 s on 4 vCPUs (Intel Xeon).", "The learned potential PET-OMat, screening and relaxations of candidate slabs, 3 runs (at most 128 atoms): from 87 s (1 face) to 12 min (14 faces) on 16 vCPUs (AMD EPYC), summing to 16 min.", "r²SCAN single point, 18 runs: from 17 s (75 atoms, 3 k-points, cell with vacuum) to 12 min (125 atoms, 52 k-points, cell with vacuum) on 16 vCPUs (AMD EPYC), summing to 53 min.", "r²SCAN single point, 5 runs (25 atoms): from 24 s (9 k-points, cell with vacuum) to 41 s (70 k-points) on 4 vCPUs (AMD EPYC), summing to 2.6 min.", "r²SCAN relaxation in a fixed cell, 8 runs (cell with vacuum): from 11 s (25 atoms, 12 k-points, 8 steps) to 3.2 min (125 atoms, 4 k-points, 10 steps) on 16 vCPUs (AMD EPYC), summing to 11 min.", "r²SCAN single point with band energies, 4 runs (cell with vacuum): from 73 s (50 atoms, 20 k-points, bands at 46 k-points) to 5.2 min (125 atoms, 10 k-points, bands at 26 k-points) on 16 vCPUs (AMD EPYC), summing to 14 min.", "r²SCAN single point with band energies, 2 runs (25 atoms, bands at 1 k-point): 20 s (32 k-points) and 21 s (30 k-points) on 4 vCPUs (AMD EPYC).", "HSE06 single point with band energies (25 atoms, 30 k-points, bands at 4 k-points): 47 s on 16 vCPUs (AMD EPYC).", "HSE06 single point, 3 runs (cell with vacuum): from 30 s (25 atoms, 9 k-points) to 2.0 min (75 atoms, 3 k-points) on 16 vCPUs (AMD EPYC), summing to 4.4 min.", "Together these used 27 vCPU-hours.", "These runs were for 5 cuts of its faces together."]}}